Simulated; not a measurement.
{"formula": "Mg3ZnO4", "space_group": "Pmmm", "property": "point defect", "of": {"defect": "Li on Mg's site", "site": ["Mg", "1a", 0, 0, 0]}, "method": {"name": "HSE06 supercell at one k-point, with the atoms held where r²SCAN left them after a search in PBEsol, and corrected for its size", "program": "VASP 6.6.1, with our DFT code for the band gap and the permittivities, and pydefect 0.10.1 for the correction", "known_error": "Only two deep acceptors' levels were checked, which were 0.06 and 0.13 eV deeper than measured; it binds localised holes less deeply than our study in r²SCAN, by up to 2 eV in the widest gaps."}, "notes": ["Only the nearest neighbours are listed, so longer bonds may be left out.", "The remaining notes are on the crystal's structure and ground state.", "The gap in r²SCAN is typically 20 to 30% too narrow, by our tests."], "caution": "Some of these results are doubtful; see the notes after them.", "values": {"host_band_gap_eV": 4.88, "stable_charges": [0, -1], "further_charges_may_be_stable": true, "transition_levels": [{"charges": "0/-1", "above_valence_band_eV": null, "below_conduction_band_eV": null}]}, "structure": {"cell": {"a": 2.988, "b": 4.219, "c": 5.968}, "sites": [["Mg", "1a", 0, 0, 0], ["Mg", "2t", 0.5, 0.5, 0.2501], ["Zn", "1c", 0, 0, 0.5], ["O", "1e", 0, 0.5, 0], ["O", "1g", 0, 0.5, 0.5], ["O", "2s", 0.5, 0, 0.2447]], "relaxed_in": "r²SCAN", "starting_structure": "a calculated one from the Alexandria database"}, "ground_state": {"method": "r²SCAN", "program": "our DFT code", "energy_above_hull_meV_per_atom": 23, "magnetic_order": "none"}, "notes_on_the_results": {"notes": ["Charges from +1 to −1 were calculated, in a supercell of 96 atoms whose images lie 10.3 Å apart. There, at one mean-value k-point, away from Γ, VASP relaxed ten defect structures with PBEsol, and then, with r²SCAN, the best at each charge that the defect held. A relaxation stops, often at its first step in the second functional, once it is predicted to gain under 4 meV more in the first or 8 meV in the second, and that gain is counted. One that runs out of steps may have up to 50 meV left. The size correction (after Kumagai and Oba) uses a static permittivity of 11.9 to 13.0 by axis. Of two sites it is on the one that is lowest at a charge of −1, by 0.02 eV in PBEsol. Its other charges were started only there, and on another site its levels may differ.", "VASP then ran HSE06 on two of the defect's structures and on the perfect cell, with the atoms held. Those are the states that were stable in r²SCAN or might become so, and the hybrid hasn't tested any other charge. The valence-band top is the perfect cell's highest level, moved by r²SCAN's step from its k-point to the true top, and the gap of 4.9 eV is HSE06's by our DFT code.", "As the Fermi level rises through the gap, the defect's charge goes from 0 to −1. (0/−1) isn't settled: at a charge of 0, the study in r²SCAN, with self-interaction taken out, traps its hole, and the hybrid binds it less than that study does, and by under 0.6 eV if at all, on a structure from that study. It isn't known whether the defect can turn positive.", "Counting from the valence-band top, the study from r²SCAN's energies, in the same gap, has (0/−1) at 0.79 eV. That study's energy at a charge of 0 isn't plain r²SCAN's, whose self-interaction tends to spread a carrier. The trapped hole's energy is taken from its orbital, as calculated in the same structure without that carrier.", "At a charge of −1, it has 6 O at 2.13 to 2.17 Å, where Mg had 6 O at 2.10 Å.", "With self-interaction taken out, the study in r²SCAN traps a hole 0.79 eV from the valence-band top, at a charge of 0. Methods can differ by half an eV or more on such a carrier, even on one structure.", "These further numbers aren't settled. A state at a charge of 0 isn't counted, since a carrier is bound less than in r²SCAN with its self-interaction taken out. If it is counted, then by HSE06's own states, at 0 and −1, (0/−1) lies 0.24 eV above the valence-band top. The energy of so spread a hole depends on the cell. At its one k-point, the perfect crystal's highest filled level lies 0.17 eV below the valence-band top, and the hole gains up to 0.14 eV by exchange with itself.", "No starting structure put a second hole into the first one's distortion, so a state with two may lie lower than any here, which would deepen its level or add one.", "HSE06 often makes so wide a gap too narrow, by a few tenths of an eV or, in the widest, by over 2 eV, so levels may lie further from one edge or both than is given, and one just inside the true gap may be missed.", "Another form of this crystal is 1 meV per atom lower, so this one may be unstable to a distortion that this supercell can't hold."]}, "run_times": {"this_property": ["Our DFT code, r²SCAN single point (8 atoms, 120 k-points): 6 s on 4 vCPUs (AMD EPYC).", "Our DFT code, HSE06 single point with band energies (8 atoms, 108 k-points, bands at 4 k-points): 30 s on 16 vCPUs (AMD EPYC).", "Our DFT code, r²SCAN single point with band energies (8 atoms, 256 k-points, bands at 4 k-points): 6 s on 4 vCPUs (AMD EPYC).", "Our DFT code, r²SCAN DFPT Γ-point phonons, permittivity and Born charges with their ground state (8 atoms, 120 k-points, further k-points of its own for the field's response): 13 s on 16 vCPUs (AMD EPYC).", "pydefect, finite-size charge corrections, 14 runs: 2 to 3 s each on 4 vCPUs, summing to 34 s.", "Its runs, timed or not, include those on the perfect crystal, and the semilocal search for the defect's structures."]}}